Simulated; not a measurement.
{"formula": "TiS2", "space_group": "P-3m1", "property": "point defect", "of": {"defect": "Nb on Ti's site"}, "method": {"name": "HSE06 supercell at one k-point, with the atoms held where r²SCAN+rVV10 left them after a search in PBEsol, and corrected for its size", "program": "VASP 6.6.1, with our DFT code for the band gap and the permittivities, our DFT code for the step to the valence-band top, and pydefect 0.10.1 for the correction", "known_error": "Twenty donors' levels were 0.13 eV from measured ones on average, but the eight deeper than 0.1 eV were 0.3 off and the worst 1.2. Any check of this hybrid's levels against measurement, here or in the notes, used r²SCAN's step from the supercell's highest filled level to the valence-band top. None was repeated with the hybrid's own step, which is used here. That step is calculated in our DFT code, and is taken to be the same in VASP."}, "notes": ["Charges from +1 to −1 were calculated, in a supercell of 54 atoms whose images lie 10.2 Å apart. There, at one mean-value k-point, away from Γ, VASP relaxed eight defect structures with PBEsol, and then, with r²SCAN+rVV10, the best at each charge that the defect held. A relaxation stops, often at its first step in the second functional, once it is predicted to gain under 4 meV more in the first or 8 meV in the second, and that gain is counted. One that runs out of steps may have up to 50 meV left. The size correction (after Kumagai and Oba) uses a static permittivity of 9 to 163 by axis.", "Each charge's spin was chosen in PBEsol, at a k-point that splits degenerate levels, so a higher one may be the true one. Only the nearest neighbours are listed, so longer bonds may be left out."], "caution": "Some of these results are doubtful; see the notes after them.", "values": {"host_band_gap_eV": 0.62, "stable_charges": [1, 0], "further_charges_may_be_stable": true, "transition_levels": [{"charges": "+1/0", "above_valence_band_eV": 0.4, "below_conduction_band_eV": 0.22}]}, "structure": {"cell": {"a": 3.411, "c": 5.74}, "sites": [["Ti", "1a", 0, 0, 0], ["S", "2d", "1/3", "2/3", 0.2448]], "relaxed_in": "r²SCAN+rVV10", "starting_structure": "a measured one from the Crystallography Open Database"}, "ground_state": {"method": "r²SCAN+rVV10", "program": "our DFT code", "energy_above_hull_meV_per_atom": 0, "magnetic_order": "none"}, "notes_on_the_results": {"notes": ["VASP then ran HSE06 on three of the defect's structures and on the perfect cell, with the atoms held. Those are the states that were stable in r²SCAN or might become so, and the hybrid hasn't tested any other charge. The valence-band top is the perfect cell's highest level, moved by HSE06's own step from its k-point to the true top, and the gap of 0.6 eV is HSE06's by our DFT code. The step from the perfect cell's highest filled level to the valence-band top is 0.48 eV, by two HSE06 runs in our DFT code on r²SCAN+rVV10's structures: the perfect supercell at its one k-point, and the crystal's own cell on a k-mesh. Having only one k-point shifts that level, usually downwards through the exact exchange, and counting the step from it cancels that error.", "A carrier is widely spread in the hybrid. In so small a cell its exchange with itself and the size correction then make its level too deep, so that isn't settled.", "A charge of −1 isn't counted, since its last carriers are probably the band's own, which only so small a cell holds near the defect.", "As the Fermi level rises through the gap, the defect's charge seems to go from +1 to 0, then −1. (+1/0) lies 0.40 eV above the valence-band top and 0.22 eV below the conduction-band bottom. (0/−1) isn't settled, and came out 0.59 eV above the valence-band top and 0.03 eV below the conduction-band bottom.", "Counting from the valence-band top, the study from r²SCAN+rVV10's energies, in the same gap, has (+1/0) at 0.35 eV.", "At a charge of +1, it has 6 S at 2.44 to 2.47 Å, where Ti had 6 S at 2.42 Å. At a charge of 0, with one unpaired electron and 68% of the atoms' spin on one Nb and two Ti, it has 6 S at 2.37 to 2.56 Å, where Ti had 6 S at 2.42 Å. At a charge of −1, with two unpaired electrons and 39% of the atoms' spin on one Nb and one Ti, it has 6 S at 2.47 Å, where Ti had 6 S at 2.42 Å.", "At a charge of −1 a carrier has a wide orbital, which in so small a cell gains up to 0.13 eV too much by exchange with itself, so it may be bound that much less.", "Where Nb has a partly filled d or f shell, its levels are less sure, since its structures and spins are r²SCAN's, and a hybrid too can misplace such a shell. At a charge of −1 the extra electrons spread widely from each of the search's usual starting structures that settled in PBEsol, whose conduction band lies too low. So three distorted starting structures were relaxed again at a k-point where that band lies 0.30 eV higher. None gave a settled structure with those electrons localised in the gap. A DX centre isn't ruled out.", "The remaining notes are on the crystal's structure and ground state.", "In r²SCAN+rVV10, a gap as narrow as this crystal's is often half the real one, or less."]}, "run_times": {"this_property": ["Our DFT code, r²SCAN single point, 2 runs (3 atoms): 4 s (196 k-points) and 5 s (847 k-points) on 4 vCPUs (AMD EPYC).", "Our DFT code, r²SCAN single point with band energies, 4 runs (3 atoms): from 4 s (450 k-points, bands at 6 k-points) to 6 s (450 k-points, bands at 232 k-points) on 4 vCPUs (AMD EPYC), summing to 20 s.", "Our DFT code, HSE06 single point with band energies (3 atoms, 288 k-points, bands at 3 k-points): 19 s on 16 vCPUs (AMD EPYC).", "Our DFT code, HSE06 single point (3 atoms, 288 k-points): 8 s on 16 vCPUs (AMD EPYC).", "Our DFT code, r²SCAN DFPT Γ-point phonons, permittivity and Born charges with their ground state (3 atoms, 847 k-points, 1,372-point k-mesh for the density and further k-points of its own for the field's response): 27 s on 16 vCPUs (AMD EPYC).", "pydefect, finite-size charge corrections, 11 runs: 3 to 4 s each on 4 vCPUs (AMD EPYC), summing to 36 s.", "Our DFT code, HSE06 single point of the perfect supercell for the step to the valence-band top (54 atoms, 1 k-point): 15 s on 16 vCPUs (Intel Xeon).", "Our DFT code, HSE06 single point with band edges for the step to the valence-band top (3 atoms, 405 k-points): 7 s on 16 vCPUs (Intel Xeon).", "Its runs, timed or not, include those on the perfect crystal, and the semilocal search for the defect's structures."]}}